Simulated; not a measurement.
{"formula": "FeRh5", "space_group": "Cmmm", "property": "plasma frequency and Fermi velocity", "method": {"name": "r²SCAN", "program": "The DFT code and BoltzTraP2 26.3.1", "known_error": "In our tests on 28 metals, its plasma frequencies missed the measured ones by 13% in the median and were mostly too high, most of all in the magnets Fe and FeSn, at 1.7 and 2.6 times the measured."}, "notes": ["BoltzTraP2 interpolated the bands from 10029 irreducible k-points. The sums over the Fermi surface are at 300 K, without spin–orbit coupling. The plasma frequency is Drude's, unscreened. All electrons are taken to have one mean free path λ, which isn't calculated. Correlations that make electrons heavier are left out.", "These are the figures of the magnetic order that is given, and can change much with that order.", "The remaining notes are on the crystal's structure and ground state.", "r²SCAN puts the magnetic metals Cr, Fe and Co too low in energy beside many of their compounds, so one that has been made can seem unstable, most of all where that element is among its competing phases.", "r²SCAN can give a metal moments that are too large, or that the real one lacks, and can choose the wrong order."], "structure": {"cell": {"a": 3.778, "b": 11.361, "c": 3.784}, "sites": [["Fe", "2a", 0, 0, 0], ["Rh", "2c", 0.5, 0, 0.5], ["Rh", "4i", 0, 0.335, 0], ["Rh", "4j", 0, 0.1652, 0.5]], "relaxed_in": "r²SCAN", "starting_structure": "a calculated one from the Open Quantum Materials Database"}, "values": {"plasma_frequency_eV": 4.13, "rms_fermi_velocity_1e5_m_per_s": 2.97, "resistivity_times_mean_free_path_1e-16_ohm_m2": 9.59, "lowest_plasma_frequency_eV": 3.77, "highest_plasma_frequency_eV": 4.5, "resistivity_times_mean_free_path_along_best_axis_1e-16_ohm_m2": 8.23, "resistivity_times_mean_free_path_along_worst_axis_1e-16_ohm_m2": 11.2}, "ground_state": {"method": "r²SCAN", "program": "dft", "energy_above_hull_meV_per_atom": 24, "magnetic_order": "antiferromagnetic"}, "notes_on_the_results": {"notes": ["The plasma frequency is 4.50 eV along a, 4.10 along c and 3.77 along b, with a root mean square of 4.13. On their own k-mesh, these sums have 1.00 states per eV and atom at the Fermi level.", "The resistivity times λ is 8.23 × 10⁻¹⁶ Ω m² along a, 9.85 along c and 11.2 along b, with a harmonic mean of 9.59."]}, "run_times": {"this_property": ["r²SCAN single point with band energies, 48 runs (12 atoms, 540 k-points, spin-polarised): from 21 s (bands at 88 k-points) to 49 s (bands at 320 k-points) on 16 vCPUs (AMD EPYC), summing to 28 min.", "BoltzTraP2, band interpolation and Boltzmann transport, 4 runs (12 atoms, 24 bands): from 7 s (88 irreducible k-points) to 22 s (1,367 irreducible k-points) on 4 vCPUs (AMD EPYC), summing to 48 s.", "BoltzTraP2, band interpolation and Boltzmann transport, 2 runs (12 atoms, 24 bands): 59 s (3,753 irreducible k-points) and 6.3 min (10,029 irreducible k-points) on 32 vCPUs (AMD EPYC).", "Together these used 11 vCPU-hours."]}}